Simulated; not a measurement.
{"formula": "Ta4NbRu", "space_group": "Cmmm", "property": "optical response and colour of a metal", "method": {"name": "r²SCAN", "program": "dft", "known_error": "In our tests on 21 metals, its reflectance near 633 nm missed the measured one by 4 percentage points in the median, but by 19 to 28 in copper, TiN and AuAl₂, and in an earlier test by 38 in VN."}, "notes": ["The spectrum is that of independent particles, without local fields or spin–orbit coupling. The free electrons' damping isn't calculated, but taken as 0.1 eV. The transitions between bands are smeared by 0.1 eV, and their lifetimes, which would smooth peaks and dips, are left out.", "A reflectance is a flat surface's at normal incidence, and the colour is that of its mirror reflection in daylight. They and ε are means over polarisations. The film is free-standing and has that mean ε, and the sunlight is AM1.5G. The sphere is far smaller than the wavelength, and a value for a range is a mean over photon energy.", "The lowest plasmon is taken as the first energy at which ε₁ rises through zero with an ε₂ under 2, or under 5 if that zero is sharp. The strongest peak of energy loss can lie far higher. Over 8 eV ε₁ often grazes zero, so the plasmon can be many eV wide, and another zero could have counted. Its energy hasn't been tested against measurement."], "caution": "The crystal's structure or ground state is in some doubt; see the notes after the results.", "values": {"unscreened_plasma_energy_of_free_electrons_eV": 5.7, "least_unscreened_plasma_energy_over_polarisations_eV": 4.2, "polarisation_of_plasmon_and_onset": "along a", "lowest_plasmon_eV": 14.75, "interband_onset_eV": null, "reflectance_percent": {"450 nm": 62, "550 nm": 61, "633 nm": 60, "650 nm": 60}, "permittivity_at_633_nm": {"ε1": 2.1, "ε2": 32}, "interband_ε2": {"0.5 eV": 82, "0.75 eV": 47, "1 eV": 35, "1.25 eV": 36, "1.5 eV": 32, "2 eV": 31, "3 eV": 21, "5 eV": 13}, "colour_CIELAB": {"L*": 82, "a*": -1, "b*": -1, "C*": 1}, "sunlight_absorbed_by_an_opaque_piece_percent": 36, "daylight_through_a_10_nm_film_percent": 13, "width_of_hyperbolic_range_eV": 0.0, "absorption_of_a_small_sphere_in_water_um2_per_um3": {"400 to 700 nm": 9.7, "700 to 1350 nm": 4.1}, "mean_interband_ε2_from_800_to_2500_nm": 43}, "structure": {"cell": {"a": 4.564, "b": 9.843, "c": 4.557}, "sites": [["Ta", "4i", 0, 0.3379, 0], ["Ta", "4j", 0, 0.1602, 0.5], ["Nb", "2a", 0, 0, 0], ["Ru", "2c", 0.5, 0, 0.5]], "relaxed_in": "r²SCAN", "starting_structure": "a guess, made by putting other elements into another crystal's structure, and relaxing or resizing it with learned potentials"}, "ground_state": {"method": "r²SCAN", "program": "dft", "energy_above_hull_meV_per_atom": 0, "magnetic_order": "none"}, "notes_on_the_results": {"notes": ["The free electrons' plasma energy is 5.70 eV (6.3 along a, 4.2 along b and 6.3 along c). The plasmon is given for light polarised along a, where the crystal conducts best. That polarisation's ε₁ first rises through zero at 1.64 eV, but with an ε₂ of 26 that is too damped to count as a plasmon. The lowest zero that is sharp, or has little loss, is the plasmon at 14.75 eV.", "For light polarised along a, the ε₂ of the transitions between bands is already over 1 at 0.3 eV, the lowest energy that is looked at, so no onset is given. A clear window, in which it stays under 1 just above the plasmon, is looked for only where the plasmon lies under 5 eV.", "At 633 nm, depending on the polarisation, it reflects 58% along a, 63% along b and 58% along c, a contrast of 5 points.", "The absorption of a small sphere of it in water has no strong, clear peak between 0.5 and 5 eV, but rises to 40 μm² per μm³ by 5 eV. The sphere's plasmon needs ε₁ near −3.5 and a small ε₂.", "From 1.16 eV to 1.71 eV, ε₁ is negative for one polarisation and positive for another, and that is the widest of several such stretches. But to count as hyperbolic it has to be larger in size than ε₂ in both, and no such range is 0.05 eV wide. Within that stretch it comes nearest at 1.47 eV, where ε is −5.6 + 30i along a, 7.1 + 37i along b and −5.4 + 32i along c.", "The remaining notes are on the crystal's structure and ground state.", "Learned potentials relaxed some other structures of this formula and put them higher, and DFT didn't calculate them, so one may still be lower."]}, "run_times": {"this_property": ["r²SCAN single point with independent-particle optics (6 atoms, 640 k-points, 320-point k-mesh for the optics, 103 bands, k·p interpolation between the k-points): 76 s on 4 vCPUs (AMD EPYC)."]}}